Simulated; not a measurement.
{"material": "amorphous SiO₂/largely crystalline HfO₂ with an oxide layer of 75% P and 25% Nb", "family": "dipole layers between amorphous silica and largely crystalline hafnia", "design": {"dopant": "Nb", "codopant": "P", "share": 75}, "added_cations_1e14_per_cm2": {"Nb": 1.81, "P": 5.44}, "method": "Learned potentials made this structure. NEP89 quenched the two films, and PET-MAD relaxed them, and then, with every mass set to 25 u, melted the middle of the stack at 5000 K, held it at 3200 K for 4.5 ps, cooled it to 1400 K in 9 ps and then to 100 K, and relaxed it. r²SCAN at 500 eV (PAW, Γ point, dipole correction) then relaxed it for up to 12 steps, towards 0.12 eV/Å. Atoms tagged 0 stayed where the potentials put them, and those tagged 2 moved as one body. The undoped stacks' and crystalline oxides' values were calculated beforehand in the DFT code, with the same PAW files. A threshold shift is the vacuum step of a blank, which is the same stack with a layer of HfO₂, less this stack's. Each film's order is measured by the strongest Bragg peak of its outermost 12 cations, which is 1 in a perfect crystal. With only that many atoms, even a glass has a sizeable peak by chance. They are mostly atoms that are held during the melt, so either film can be less ordered nearer the layer. A cell counts only if a chain of bonds to oxygen joins the silica to the hafnia. By our own rule, a bond is within 1.25 times the sum of two covalent radii, or 3.1 Å for Ag, Cd, Hg, Tl, Pb, Bi and Po. This test wasn't applied to the blank's cells, or to those of the check against measurements. In trials with P alone, no chain of bonds joined the silica to the hafnia in 3 of 16 cells. The shift of such a cell is that of two separate faces with the oxide between them, and not of a bonded gate stack.", "check_against_measurements": "This method missed its check: for six elements, differences between mean shifts were 0.32 V off, where 0.25 was allowed and predicting no change gives 0.44. That supports a large change's direction, and not its size. The other quantities are unchecked. No measured shift was compared for Nb. No measured shift was compared for P.", "limits": "There is no silicon channel, gate metal or fixed charge, and the layer was put at the interface by hand. The potentials have no explicit long-range electrostatics. PET-MAD's energies favour large dipoles more than r²SCAN's do, so it probably exaggerates differences between layers. The slab's free faces can set its gap. The melt's height is fixed by an assumed volume for each oxide, which the added thickness mostly repeats.", "zero_of_the_shifts": "The blank only adds HfO₂ to HfO₂, which should shift nothing, yet its vacuum step lies 0.26 ± 0.05 V from that of the stack with no layer, for an unknown cause. So the zero of these shifts is unsure by about that much, and those from the blank were mostly more negative than the measured ones.", "threshold_shift_of_all_cells_V": {"mean": -0.595, "standard_error": 0.086, "cells": 114, "mean_from_the_stack_with_no_layer": -0.318}, "r2SCAN": {"vacuum_step_hafnia_less_silica_eV": -1.393, "slab_gap_eV": 3.007, "highest_filled_state_shares": {"O": 0.95, "Si": 0.0, "Hf": 0.05, "Nb": 0.0, "P": 0.0}, "lowest_empty_state_shares": {"O": 0.32, "Si": 0.03, "Hf": 0.01, "Nb": 0.63, "P": 0.01}, "threshold_shift_V": -0.502, "largest_force_left_eV_per_angstrom": 0.1, "dopants": {"Nb": {"effective_coordination_number": 4.21, "oxygen_bond_angstrom": 1.887, "share_of_its_oxygens_on_Si": 0.2, "share_of_its_oxygens_on_Hf": 0.5}, "P": {"effective_coordination_number": 3.93, "oxygen_bond_angstrom": 1.528, "share_of_its_oxygens_on_Si": 0.14, "share_of_its_oxygens_on_Hf": 0.64}}, "strongest_Bragg_peak_of_the_outermost": {"Hf": 1.0, "Si": 0.71}, "fewest_bonds_to_cut_to_part_the_films": 7, "Si_O_Si_bridges": 45, "oxygens_on_one_Si": 7, "O_O_bonds": 0}, "structure_from_the_learned_potentials": {"cell_angstrom": [10.5, 10.5, 30.0], "elements": "O O O O Si Si O Si Si Si Si O O Si O O O O Si O O O Si O O O Si Si O Si Si Si Si O O O O Si O O O Si O Si O O O O Si O O O O O O Si Si O Si O O O O O Si O O O O Si O O Hf O O O O O O O O O O O O O O Hf O Hf O Hf O O Hf O O O O O Hf Hf O Hf O O O O O Hf O Hf Hf Hf O Hf O Hf O Hf O O O O O O Hf Hf Hf O Hf O O O Hf Hf Hf O O O O Hf Hf O Nb O O O Nb O P P O O O O P O O O O O O P O O O O O P O P", "tags": "1110011010111111010010010010010001010111011110111000001101001110101001011121111211222112221122121211212122222221122212121212111222121121211211121111111111111111111111111111", "positions_angstrom": [[0.642, 3.758, 10.735], [9.098, 8.282, 14.653], [10.106, 8.189, 12.193], [1.158, 9.436, 7.204], [10.282, 9.322, 8.01], [7.347, 6.196, 12.297], [3.727, 0.567, 12.886], [3.871, 9.848, 6.518], [10.105, 4.925, 13.406], [7.702, 5.45, 6.47], [3.49, 0.381, 9.286], [4.306, 6.728, 10.896], [0.793, 6.4, 10.387], [8.814, 8.645, 13.065], [4.685, 8.663, 12.629], [10.167, 3.356, 12.895], [6.388, 6.367, 6.27], [1.282, 0.037, 11.951], [8.786, 3.986, 8.863], [4.925, 8.612, 6.348], [10.216, 4.742, 8.607], [4.45, 1.598, 8.84], [5.206, 7.167, 7.031], [10.096, 1.446, 10.607], [5.641, 7.363, 8.596], [8.546, 9.056, 5.43], [3.74, 7.408, 12.236], [4.771, 2.083, 7.326], [7.656, 3.997, 5.735], [0.924, 4.919, 9.629], [1.164, 9.407, 5.592], [3.706, 4.853, 7.926], [9.131, 0.048, 5.833], [4.884, 4.934, 9.09], [3.899, 6.18, 6.991], [8.555, 3.679, 10.392], [9.299, 10.493, 7.463], [9.67, 2.852, 11.318], [6.205, 0.23, 11.776], [6.305, 5.632, 13.401], [9.624, 7.906, 7.55], [0.738, 0.356, 10.434], [2.216, 7.876, 12.023], [7.393, 0.918, 12.648], [4.068, 10.043, 10.522], [0.422, 7.996, 5.184], [2.013, 0.931, 9.617], [6.778, 6.022, 10.782], [5.456, 6.271, 9.824], [3.931, 3.467, 7.095], [6.352, 2.299, 7.194], [4.395, 0.877, 6.283], [0.125, 0.099, 5.127], [2.744, 9.601, 5.333], [9.613, 6.747, 16.506], [2.147, 0.506, 13.23], [9.46, 7.758, 5.914], [8.391, 10.196, 13.078], [7.792, 2.586, 6.541], [8.871, 6.288, 5.694], [8.736, 5.48, 12.734], [8.264, 2.098, 12.117], [7.555, 7.782, 12.557], [8.246, 1.367, 5.551], [4.718, 10.147, 11.973], [8.867, 2.793, 7.752], [10.363, 4.579, 14.977], [2.251, 5.004, 8.625], [7.91, 5.144, 8.075], [0.799, 7.114, 11.831], [3.472, 9.816, 8.106], [0.116, 9.582, 9.597], [0.041, 2.484, 14.939], [0.534, 6.019, 18.648], [1.465, 9.429, 24.871], [6.07, 3.815, 19.728], [8.609, 9.01, 17.037], [8.54, 2.453, 20.996], [3.332, 2.532, 21.16], [6.708, 5.93, 24.873], [3.097, 0.829, 18.919], [3.733, 6.399, 13.549], [1.78, 7.678, 23.054], [9.523, 9.434, 24.821], [9.519, 5.938, 24.828], [5.341, 6.149, 20.538], [8.826, 4.492, 18.948], [5.56, 0.681, 24.442], [4.31, 4.188, 22.861], [8.152, 5.934, 23.351], [6.091, 9.353, 18.932], [3.65, 7.532, 20.549], [4.31, 0.681, 22.856], [7.036, 4.183, 23.058], [7.089, 5.578, 19.654], [7.034, 0.682, 23.057], [0.277, 6.038, 21.035], [4.266, 5.941, 24.819], [8.186, 5.661, 21.219], [0.668, 3.146, 19.8], [5.564, 4.182, 24.445], [4.123, 0.74, 20.723], [7.034, 7.682, 23.06], [10.148, 4.904, 17.231], [1.783, 0.681, 23.054], [9.562, 0.682, 22.867], [9.522, 2.432, 24.822], [6.709, 9.432, 24.873], [1.78, 4.185, 23.048], [2.898, 9.43, 23.337], [4.267, 9.433, 24.811], [1.223, 1.79, 18.506], [8.013, 8.986, 19.152], [0.317, 0.68, 24.448], [9.561, 4.185, 22.868], [5.56, 7.682, 24.446], [8.402, 0.514, 19.072], [0.318, 4.181, 24.449], [10.29, 0.426, 15.308], [0.315, 7.679, 24.452], [3.414, 9.435, 21.2], [1.464, 5.927, 24.872], [7.124, 7.117, 18.402], [1.465, 2.434, 24.865], [8.174, 4.598, 16.404], [0.543, 0.382, 19.671], [7.075, 2.078, 19.274], [2.9, 5.932, 23.34], [8.15, 9.432, 23.35], [4.267, 2.433, 24.81], [9.819, 4.303, 20.742], [6.708, 2.432, 24.869], [5.976, 1.135, 20.569], [1.675, 7.834, 19.997], [8.152, 2.432, 23.348], [9.493, 0.622, 20.795], [2.899, 2.434, 23.336], [0.095, 2.772, 16.977], [8.343, 9.526, 21.142], [9.562, 7.679, 22.867], [2.941, 5.781, 21.234], [5.415, 8.065, 17.562], [4.231, 4.361, 20.662], [4.309, 7.681, 22.858], [4.051, 0.868, 17.185], [8.512, 2.496, 14.99], [5.497, 6.859, 15.79], [2.815, 2.695, 17.231], [4.938, 5.541, 14.675], [4.076, 4.654, 16.258], [5.379, 2.456, 14.529], [9.489, 8.183, 16.143], [9.705, 7.869, 19.572], [3.481, 4.514, 18.73], [1.664, 1.846, 13.958], [1.728, 4.878, 16.863], [7.737, 3.192, 16.1], [4.685, 3.522, 13.738], [6.264, 3.394, 15.502], [1.821, 0.305, 16.764], [4.52, 9.672, 16.674], [1.892, 9.82, 14.426], [6.375, 1.498, 13.873], [3.02, 4.242, 17.294], [5.456, 1.556, 18.004], [0.509, 8.73, 16.207], [7.675, 2.333, 17.318], [4.446, 1.635, 15.385], [0.752, 5.958, 12.978], [0.431, 6.991, 19.832], [3.965, 7.47, 18.598], [1.016, 10.122, 15.673]]}, "structure_after_r2SCAN": {"cell_angstrom": [10.5, 10.5, 30.0], "elements": "O O O O Si Si O Si Si Si Si O O Si O O O O Si O O O Si O O O Si Si O Si Si Si Si O O O O Si O O O Si O Si O O O O Si O O O O O O Si Si O Si O O O O O Si O O O O Si O O Hf O O O O O O O O O O O O O O Hf O Hf O Hf O O Hf O O O O O Hf Hf O Hf O O O O O Hf O Hf Hf Hf O Hf O Hf O Hf O O O O O O Hf Hf Hf O Hf O O O Hf Hf Hf O O O O Hf Hf O Nb O O O Nb O P P O O O O P O O O O O O P O O O O O P O P", "tags": "1110011010111111010010010010010001010111011110111000001101001110101001011121111211222112221122121211212122222221122212121212111222121121211211121111111111111111111111111111", "positions_angstrom": [[0.654, 3.736, 10.701], [9.097, 8.14, 14.602], [10.198, 8.149, 12.199], [1.158, 9.436, 7.204], [10.282, 9.322, 8.01], [7.431, 6.11, 12.212], [3.816, 0.543, 12.801], [3.871, 9.848, 6.518], [10.183, 4.85, 13.35], [7.702, 5.45, 6.47], [3.523, 0.364, 9.288], [4.39, 6.677, 10.91], [0.818, 6.378, 10.387], [8.867, 8.559, 13.022], [4.757, 8.629, 12.619], [10.239, 3.281, 12.846], [6.388, 6.367, 6.27], [1.323, -0.008, 11.925], [8.786, 3.986, 8.863], [4.925, 8.612, 6.348], [10.209, 4.751, 8.609], [4.45, 1.598, 8.84], [5.206, 7.167, 7.031], [10.142, 1.416, 10.556], [5.641, 7.363, 8.596], [8.546, 9.056, 5.43], [3.819, 7.366, 12.237], [4.771, 2.083, 7.326], [7.656, 3.997, 5.735], [0.93, 4.913, 9.614], [1.164, 9.407, 5.592], [3.706, 4.853, 7.926], [9.131, 0.048, 5.833], [4.897, 4.917, 9.071], [3.899, 6.18, 6.991], [8.568, 3.638, 10.385], [9.299, 10.493, 7.463], [9.709, 2.808, 11.272], [6.291, 0.157, 11.693], [6.403, 5.527, 13.316], [9.624, 7.906, 7.55], [0.776, 0.318, 10.416], [2.296, 7.823, 12.013], [7.467, 0.83, 12.589], [4.128, 9.983, 10.479], [0.422, 7.996, 5.184], [2.052, 0.914, 9.627], [6.848, 5.952, 10.703], [5.501, 6.242, 9.799], [3.931, 3.467, 7.095], [6.352, 2.299, 7.194], [4.395, 0.877, 6.283], [0.125, 0.099, 5.127], [2.744, 9.601, 5.333], [9.72, 6.623, 16.444], [2.245, 0.454, 13.163], [9.46, 7.758, 5.914], [8.452, 10.108, 13.04], [7.792, 2.586, 6.541], [8.871, 6.288, 5.694], [8.836, 5.416, 12.639], [8.338, 2.019, 12.088], [7.63, 7.701, 12.46], [8.246, 1.367, 5.551], [4.801, 10.091, 11.916], [8.867, 2.793, 7.752], [10.418, 4.477, 14.918], [2.251, 5.004, 8.625], [7.91, 5.144, 8.075], [0.876, 7.068, 11.835], [3.472, 9.816, 8.106], [0.137, 9.552, 9.594], [0.118, 2.38, 14.866], [0.67, 5.824, 18.561], [1.553, 9.202, 24.765], [6.156, 3.619, 19.611], [8.743, 8.894, 16.977], [8.616, 2.245, 20.904], [3.416, 2.314, 21.056], [6.796, 5.704, 24.768], [3.191, 0.667, 18.819], [3.817, 6.339, 13.532], [1.868, 7.452, 22.948], [9.611, 9.207, 24.715], [9.608, 5.711, 24.722], [5.424, 5.943, 20.433], [8.932, 4.331, 18.854], [5.648, 0.454, 24.336], [4.398, 3.961, 22.755], [8.24, 5.707, 23.246], [6.172, 9.176, 18.856], [3.732, 7.314, 20.447], [4.398, 0.454, 22.75], [7.124, 3.956, 22.952], [7.168, 5.386, 19.539], [7.123, 0.455, 22.952], [0.351, 5.824, 20.941], [4.354, 5.714, 24.713], [8.246, 5.437, 21.117], [0.735, 2.916, 19.738], [5.652, 3.956, 24.34], [4.202, 0.519, 20.625], [7.122, 7.456, 22.954], [10.243, 4.762, 17.147], [1.871, 0.454, 22.948], [9.65, 0.456, 22.762], [9.61, 2.205, 24.717], [6.797, 9.206, 24.768], [1.869, 3.958, 22.942], [2.986, 9.203, 23.232], [4.355, 9.207, 24.705], [1.319, 1.607, 18.416], [8.1, 8.798, 19.06], [0.406, 0.454, 24.343], [9.649, 3.958, 22.763], [5.648, 7.455, 24.34], [8.492, 0.327, 18.987], [0.406, 3.955, 24.344], [10.387, 0.305, 15.183], [0.403, 7.453, 24.346], [3.506, 9.215, 21.093], [1.552, 5.7, 24.766], [7.194, 6.951, 18.316], [1.553, 2.208, 24.759], [8.248, 4.465, 16.333], [0.624, 0.162, 19.521], [7.155, 1.872, 19.199], [2.989, 5.706, 23.235], [8.238, 9.206, 23.244], [4.355, 2.206, 24.704], [9.886, 4.096, 20.654], [6.797, 2.205, 24.764], [6.05, 0.938, 20.48], [1.75, 7.638, 19.928], [8.24, 2.205, 23.242], [9.603, 0.425, 20.686], [2.987, 2.207, 23.23], [0.184, 2.633, 16.893], [8.451, 9.328, 21.033], [9.651, 7.452, 22.762], [3.03, 5.554, 21.124], [5.483, 7.911, 17.478], [4.318, 4.141, 20.556], [4.398, 7.454, 22.752], [4.135, 0.702, 17.073], [8.592, 2.363, 14.926], [5.629, 6.698, 15.724], [2.903, 2.531, 17.133], [5.034, 5.421, 14.591], [4.165, 4.501, 16.154], [5.461, 2.339, 14.46], [9.584, 8.049, 16.063], [9.779, 7.637, 19.467], [3.568, 4.342, 18.622], [1.763, 1.78, 13.914], [1.821, 4.714, 16.74], [7.821, 3.055, 16.039], [4.801, 3.408, 13.646], [6.344, 3.249, 15.454], [1.895, 0.15, 16.676], [4.573, 9.496, 16.574], [2.028, 9.738, 14.332], [6.455, 1.371, 13.823], [3.108, 4.077, 17.186], [5.57, 1.321, 17.894], [0.607, 8.587, 16.034], [7.773, 2.2, 17.258], [4.511, 1.513, 15.29], [0.835, 5.896, 12.968], [0.516, 6.786, 19.748], [4.052, 7.26, 18.493], [1.11, 9.999, 15.554]]}, "notes_on_the_results": {"note": "This is one small cell. Its step scatters from cell to cell by 0.6 to 1.2 V, depending on the layer, so only the mean of many is a prediction. A state's shares are as the DFT code divides it among the atoms, and another division would give other shares. In 30 of the 114 cells in the mean, cutting 3 bonds or fewer would part the two films. The other 84 have a mean shift of −0.62 ± 0.10 V."}, "run_times": ["melt and quench of 2 cells with the learned potential PET-MAD, 64 runs (172 atoms): 2,128 to 6,033 s each on 4 vCPUs (AMD EPYC, Intel Xeon).", "r²SCAN relaxation, 127 runs (172 atoms): 105 to 955 s each on 16 vCPUs (AMD EPYC, Intel Xeon).", "HSE06 single point, 3 runs (172 atoms): 422 to 523 s each on 16 vCPUs (AMD EPYC, Intel Xeon)."]}